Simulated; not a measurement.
{"fragment": "Ni(iPr-dad)2", "formula": "NiC16H32N4", "covered_by": "CH3*, 12 in the cell, or 7.3 a nm²", "abbreviations": {"iPr-dad": "1,4-diisopropyl-1,4-diazabutadiene, C8H16N2"}, "face": "NiAl(110)", "about": "Part of a network of reactions for the thermal atomic layer deposition of NiAl on itself. The slab was cut from the crystal at rev-vdW-DF2's lattice (a = 2.881 Å), and is 6.2 Å thick, with its lowest 50% of atoms held and Al and Ni outermost. In rev-vdW-DF2 it had the lowest surface energy of 8 endings of 5 low-index faces that aren't polar, each in its smallest cell, at chemical potentials midway between those of the film's equilibria with its two neighbouring solids. In rev-vdW-DF2's tests of this slab with Cl, CO and an adatom, a finer k-mesh than the energies' moved an energy of adsorption by up to 0.02 eV (1.2%), a wider cell (where the site was the same) by 0.01 eV (1.1%), and more held layers by 0.04 eV (2.9%), where the percentages are of those energies' mean size.", "method": "Plane-wave PAW DFT in our DFT code. rev-vdW-DF2 made the structures and vibrations, from starts that learned potentials proposed, and r²SCAN+rVV10, optB88-vdW and RPBE are single points on those structures. optB88-vdW is close kin to rev-vdW-DF2, so their agreement shows little. RPBE has no dispersion, so it binds large fragments too weakly, to the slab and to each other. A star marks what is adsorbed. Energies are electronic, with no zero-point energy unless they say so. PET-MAD ran with D3 dispersion. The slab is Al56Ni56, with its lowest 56 atoms held, in a cell of 1.64 nm² by 30 Å, with a dipole correction. Its k-mesh is 2×2 shifted for structures and 3×3 for energies, which are extrapolated from a Gaussian smearing of 0.2 eV. Each energy had a search for lower electronic states. rev-vdW-DF2's also tested for a magnet, and the other methods have spin only where it found one. In a bond or a structure the slab's atoms are marked (s) and the layer's (l), and z is from the slab's highest atom under the layer alone. Atoms count as bonded within 1.22 times the sum of their covalent radii plus 0.1 Å, and hollows of different stacking aren't told apart. Wavenumbers are with the slab held still, so by the reduced mass the stretch of a bond to one of its atoms is too low, by up to about half where that atom is much the lighter. The layer is held still too, so the stretch of a heavy atom's bond to one of its light atoms can be several times too low. The layer's copies are spectators, and whatever the equation names is added to them. Every structure has that same count, which stay whole on the slab but are arranged anew, and its energy is taken against the layer alone, as its own search arranged it, which needn't be the lowest way. What is added can squeeze the spectators into the rest of a small cell, which can cost more than on a wide face at this coverage. Only a metal atom that is added, bare or in a complex, may bond to spectators, and not if one of its ligands is their like. Any other bond to one counts as another species, and so as another step. Whether such a layer would form, or last at a process's temperature, isn't tested here.", "the_layer_alone_in_rev-vdW-DF2": {"copies_by_their_bonds": {"C to 1 Al": 7, "C to 1 Al and 2 Ni": 5}}, "known_errors": ["Against 9 binding energies of H, O and small molecules on Ru, Rh and Ir, derived from measurements, the mean absolute error was 0.33 eV (29% of the mean size) in rev-vdW-DF2, 0.49 (43%) in r²SCAN+rVV10, 0.33 (29%) in optB88-vdW and 0.29 (25%) in RPBE. In rev-vdW-DF2, all of them were too strong. RPBE's error is mostly that of NH₃ and two alkanes, which it binds too weakly or not at all. In rev-vdW-DF2, 7 differences between them of over 0.2 eV (0.61 on average) were 25% off, and 100% had the right sign. So rev-vdW-DF2 missed our pass mark (0.2 eV and 25%, with differences under 50% off and 85% right in sign). Trends between faces are barely tested. No measured case had a halogen, a precursor or a large ligand, or was on Mo or a compound.", "In all 26 whole reactions that were checked against tabulated enthalpies (of metal halides, carbonyls and RuO₄), all four methods put the way from the gaseous precursor to the film too far uphill, by a mean 1.6 to 1.9 eV a molecule (47% to 57% of the mean size). Their spread doesn't show this error, and how it's shared among the steps is unknown.", "That check is of clean faces. Among spectators only two values were checked, water's binding among O on Ru and CO's barrier to burning among O on Rh (with 0.44 of a layer, against the measured 0.5), and the mean absolute error was 0.18 eV (20% of the mean size) in rev-vdW-DF2, 0.33 (37%) in r²SCAN+rVV10, 0.18 (21%) in optB88-vdW and 0.27 (30%) in RPBE. These are too few for a pass.", "A lower arrangement may exist. A fragment that is no step's reactant has seldom had such a start.", "Of 161 random states and tops on covered faces, a search twice as long from another seed found one lower by over 0.1 eV for 29 (18%), by 1.12 eV at most, and only a higher one for 25. It found one for 1 of the 2 that had none.", "In 14 random cases with no spin in the narrower cells, VASP's r²SCAN+rVV10 gave the saddles' heights over their two ends within 0.008 eV of this program's on average (1.0% of their mean size), and 0.04 eV at worst."], "search": "The learned potential PET-MAD relaxed 56 starts, and then 32 changes to the lowest. The starts brought the free molecule down onto the layer or into a hole in it, or took its poses from the clean face, so a lower form may lie behind a barrier. Another learned potential relaxed the lowest again. DFT relaxed 4 of the proposed structures.", "reaction": "Ni(iPr-dad)2(g) → Ni(iPr-dad)2*", "its_energy_eV": {"covered": {"rev-vdW-DF2": -0.75, "r²SCAN+rVV10": -0.79, "optB88-vdW": -1.05, "RPBE": 0.52, "range": "1.57 eV, 202% of their mean size (0.30 eV without RPBE)", "signs": "differ, but only by RPBE's"}, "clean": {"rev-vdW-DF2": -1.76, "r²SCAN+rVV10": -2.03, "optB88-vdW": -1.95, "RPBE": 0.83}}, "rise_from_the_clean_face_eV": {"rev-vdW-DF2": 1.01, "r²SCAN+rVV10": 1.24, "optB88-vdW": 0.9, "RPBE": -0.31, "range": "1.55 eV, 179% of their mean size (0.34 eV without RPBE)", "signs": "differ, but only by RPBE's"}, "in_rev-vdW-DF2": {"bonded": "it lies clear of the slab", "bonded_on_the_clean_face": "Ni to 2 Al and 1 Ni; N to 1 Al (×2); C to 1 Ni", "bonds_to_the_slab_Å": "none, and the nearest contact is 3.71 Å", "own_bonds_Å": {"C2–C6": 1.53, "C6–C8": 1.53, "Ni1–N12": 1.88, "C6–N12": 1.47, "N12–C13": 1.33, "C13–C15": 1.41, "Ni1–N17": 1.88, "C15–N17": 1.33, "N17–C18": 1.47, "C18–C20": 1.53, "C18–C24": 1.53, "C28–C32": 1.53, "C32–C34": 1.53, "Ni1–N38": 1.88, "C32–N38": 1.47, "N38–C39": 1.33, "C39–C41": 1.41, "Ni1–N43": 1.89, "C41–N43": 1.33, "N43–C44": 1.46, "C44–C46": 1.53, "C44–C50": 1.53}, "bader_charge_e": 0.06, "bader_charges_e": {"Ni1": 0.86, "C2": 0.02, "C6": 0.36, "C8": 0.02, "N12": -1.06, "C13": 0.46, "C15": 0.47, "N17": -1.06, "C18": 0.36, "C20": 0.02, "C24": 0.02, "C28": 0.02, "C32": 0.35, "C34": 0.02, "N38": -1.05, "C39": 0.46, "C41": 0.48, "N43": -1.07, "C44": 0.37, "C46": 0.03, "C50": 0.03}, "work_function_eV": {"the_layer_alone": 4.2, "with_it": 3.73}, "wavenumbers_cm-1": "18 24 29 33 41 46 50 54 63 67 76 79 88 96 99 117 141 147 160 190 206 216 230 234 238 241 243 250 263 267 273 275 284 305 316 344 384 395 400 431 440 449 454 459 495 513 534 562 583 598 614 683 689 739 743 820 825 827 828 849 870 898 899 901 907 919 920 922 924 934 944 1003 1009 1060 1066 1087 1099 1102 1104 1109 1114 1129 1144 1150 1153 1153 1160 1219 1224 1262 1272 1296 1298 1305 1311 1322 1330 1335 1338 1339 1341 1355 1358 1358 1360 1370 1377 1424 1424 1426 1427 1428 1429 1431 1436 1439 1441 1442 1443 1447 1449 1453 1454 1459 1470 1477 1481 2876 2928 2929 2933 2934 2937 2938 2939 2942 2942 2943 2945 2996 3000 3001 3005 3008 3009 3010 3011 3012 3013 3015 3016 3017 3017 3019 3023 3042 3051 3073 3096", "to_the_nearest_spectators_Å": ["H26–H(l) 2.14", "H5–H(l) 2.34", "H31–H(l) 2.38"], "structure_Å": "Ni1 0.00 0.00 6.22; C2 -3.35 0.03 4.39; H3 -4.40 0.30 4.56; H4 -3.29 -0.57 3.47; H5 -2.76 0.95 4.25; C6 -2.81 -0.78 5.58; H7 -2.90 -0.16 6.49; C8 -3.62 -2.06 5.79; H9 -3.66 -2.68 4.88; H10 -4.66 -1.80 6.06; H11 -3.19 -2.67 6.61; N12 -1.37 -1.02 5.42; C13 -0.92 -2.02 4.66; H14 -1.59 -2.73 4.16; C15 0.48 -2.11 4.57; H16 0.99 -2.90 4.02; N17 1.13 -1.15 5.24; C18 2.59 -1.04 5.21; H19 2.89 -0.74 6.23; C20 3.33 -2.33 4.86; H21 3.01 -3.17 5.50; H22 4.41 -2.19 5.01; H23 3.19 -2.62 3.81; C24 2.99 0.10 4.26; H25 4.08 0.27 4.30; H26 2.73 -0.15 3.22; H27 2.47 1.02 4.54; C28 0.60 3.77 4.93; H29 0.82 4.44 5.78; H30 1.53 3.23 4.67; H31 0.32 4.40 4.07; C32 -0.53 2.80 5.26; H33 -0.71 2.16 4.37; C34 -1.84 3.54 5.57; H35 -2.63 2.83 5.84; H36 -1.70 4.24 6.41; H37 -2.17 4.12 4.70; N38 -0.16 1.87 6.34; C39 0.05 2.37 7.56; H40 0.00 3.43 7.79; C41 0.35 1.39 8.53; H42 0.53 1.62 9.58; N43 0.37 0.14 8.07; C44 0.54 -0.96 9.01; H45 0.72 -0.53 10.02; C46 1.74 -1.83 8.63; H47 1.87 -2.64 9.37; H48 2.66 -1.23 8.60; H49 1.58 -2.28 7.64; C50 -0.75 -1.80 9.06; H51 -0.94 -2.23 8.07; H52 -0.66 -2.61 9.79; H53 -1.61 -1.17 9.34; H(l) 1.97 -1.39 1.65; H(l) -2.78 2.33 2.36; H(l) -0.17 5.22 1.89"}, "notes": ["Ni(iPr-dad)2* is bound differently on the clean face (Ni to 2 Al and 1 Ni; N to 1 Al (×2); C to 1 Ni), so the two faces' values are of unlike states."], "run_times": ["a search for a fragment's layers with the learned potential PET-MAD (208 atoms): 7,229 s on 16 vCPUs (AMD EPYC).", "anneals by molecular dynamics, and relaxations with a learned potential, and not DFT (160 atoms): 161 s on one shared H100.", "relaxations with a learned potential, and not DFT, 2 runs (160 to 213 atoms): 2 to 9 s each on one shared H100.", "rev-vdW-DF2 relaxation of a slab in our DFT code, 8 runs (160 to 213 atoms): 158 to 906 s each on 16 vCPUs (AMD EPYC, Intel Xeon).", "rev-vdW-DF2 single point on a slab in our DFT code, with a search for lower electronic states, 3 runs (160 atoms): 78 to 674 s each on 16 vCPUs (AMD EPYC).", "a search for a fragment's poses with the learned potential PET-MAD (165 atoms): 1,870 s on 16 vCPUs (AMD EPYC).", "a search for a fragment's poses among spectators with the learned potential PET-MAD (213 atoms): 1,346 s on 16 vCPUs (Intel Xeon).", "r²SCAN+rVV10 single point on a slab in our DFT code, with a search for lower electronic states (160 atoms): 412 s on 16 vCPUs (AMD EPYC).", "optB88-vdW single point on a slab in our DFT code, with a search for lower electronic states (160 atoms): 414 s on 16 vCPUs (Intel Xeon).", "RPBE single point on a slab in our DFT code, with a search for lower electronic states (160 atoms): 95 s on 16 vCPUs (AMD EPYC).", "rev-vdW-DF2 single point on a slab in our DFT code, with a search for lower electronic states (213 atoms): 316 s on 32 vCPUs (AMD EPYC).", "rev-vdW-DF2 force constants of an adsorbate by finite differences in our DFT code, 9 runs (213 atoms): 1,194 to 4,979 s each on 16 vCPUs (AMD EPYC, Intel Xeon).", "r²SCAN+rVV10 single point on a slab in our DFT code, with a search for lower electronic states (213 atoms): 220 s on 32 vCPUs (AMD EPYC).", "optB88-vdW single point on a slab in our DFT code, with a search for lower electronic states (213 atoms): 59 s on 32 vCPUs (AMD EPYC).", "RPBE single point on a slab in our DFT code, with a search for lower electronic states (213 atoms): 64 s on 32 vCPUs (AMD EPYC)."]}